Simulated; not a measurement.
{"formula": "In2Se", "space_group": "I4_1/amd", "property": "relaxed structure and formation energy", "method": {"name": "r²SCAN+rVV10", "program": "dft"}, "notes": ["A learned potential took the relaxation's first steps, and DFT finished it. No distortion of lower symmetry was looked for, except any that an order of spins or orbitals brings, so the crystal may be unstable against one.", "The hull is built from a list of measured and predicted phases of these elements, in the same method. Most of those were relaxed by a learned potential and then loosely by DFT, which in a few left the potential's cell as it was.", "The states at the Fermi level are averaged over about 0.1 eV.", "The formation energy is relative to fcc In and trigonal Se."], "caution": "Some of these results are doubtful; see the notes after them.", "values": {"formation_energy_eV_per_atom": -0.377, "energy_above_hull_meV_per_atom": 59, "cohesive_energy_eV_per_atom": 3.04, "band_gap_eV": 0.0, "states_at_fermi_level_per_eV_per_atom": 0.22, "unenhanced_sommerfeld_coefficient_mJ_per_K2_per_mol_of_atoms": 0.53, "density_g_per_cm3": 6.92, "volume_Å3_per_atom": 24.68, "magnetic_order": "none", "dimensions_of_bonding": 3, "is_polar": false, "nearest_neighbours_Å": {"In–Se": 2.89}, "neighbours": {"In": "3 Se (1 at 2.89 and 2 at 2.94 Å) and 7 In (2 at 3.03, 1 at 3.20 and 4 at 3.64 Å)", "Se": "6 In (2 at 2.89 and 4 at 2.94 Å)"}, "lowest_mixture_of_other_formulas": [{"formula": "InSe", "space_group": "R3m", "share_of_atoms": 0.667, "formation_energy_eV_per_atom": -0.654, "structure_is_from": "the Materials Project"}, {"formula": "In", "share_of_atoms": 0.333}], "energy_above_that_mixture_meV_per_atom": 59}, "measured": ["Measured on In2Se (phase not stated): density 6.17 g/cm³."], "structure": {"origin_choice": 2, "cell": {"a": 5.745, "c": 8.971}, "sites": [["In", "8e", 0, 0.25, 0.1969], ["Se", "4a", 0, 0.75, 0.125]], "relaxed_in": "r²SCAN+rVV10", "before_relaxation": {"source": "a calculated one from the Alexandria database", "space_group": "Pnma", "cell": {"a": 6.533, "b": 6.062, "c": 8.661}, "sites": [["In", "4c", 0.0403, 0.25, 0.048], ["In", "4c", 0.1302, 0.25, 0.6693], ["Se", "4c", 0.4461, 0.25, 0.1353]]}}, "notes_on_the_results": {"notes": ["The crystal's relaxation moved far from the starting structure.", "The crystal's relaxation began in space group Pnma with 12 atoms in the primitive cell, and ended within 0.03 Å of the higher symmetry of space group I4_1/amd.", "Through its 3 Se, In shares edges with 2 In, and corners with 11 In (In–Se–In 77 to 180°).", "Another structure of this formula, one from Alexandria in space group P-3m1, lies 10 meV per atom below the crystal. That structure has a formation energy of −0.387 eV per atom and 26.6 Å³ per atom, and is listed with 3 atoms in its primitive cell. On its own mesh of k-points, that structure's gap is zero in r²SCAN+rVV10.", "No moments survive from a start with parallel spins.", "Its electrons could fill whole bands, but these overlap the next by at least 1.06 eV."], "on_the_method": {"known_error": "On compounds with a large volume per atom in our tests, it missed measured formation enthalpies by 0.06 eV per atom and volumes by 1.7% on average. Its competing phases and elements may have used any of our builds. Put on one zero, their energies agreed within 0.13 meV per atom in nine of ten, but about one magnetic run in fifty ended in another state."}}, "run_times": {"relaxation_and_ground_state": ["The learned potential PET-MAD, first guess at the structure, which DFT may not use (12 atoms): 16 s on 4 vCPUs (Intel Xeon).", "r²SCAN+rVV10 single point, 8 runs: from 5 s (6 atoms, 75 k-points, spin-polarised) to 25 s (12 atoms, 294 k-points) on 4 vCPUs, summing to 1.9 min.", "r²SCAN+rVV10 relaxation, 4 runs: from 8 s (12 atoms, 294 k-points, 4 steps) to 48 s (12 atoms, 120 k-points, 9 steps) on 16 vCPUs, summing to 80 s.", "r²SCAN+rVV10 relaxation (6 atoms, 245 k-points, 4 steps): 20 s on 4 vCPUs (Intel Xeon).", "r²SCAN+rVV10 single point with band energies (6 atoms, 7×7×7 k-mesh, bands at 153 k-points): 4 s on 16 vCPUs (AMD EPYC).", "Together these used 32 vCPU-minutes."]}}